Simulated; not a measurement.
{"formula": "SrAg2Se2", "space_group": "P-3m1", "property": "large polarons", "method": {"name": "r²SCAN+rVV10, by Fröhlich's model and Feynman's solution of it, from the band masses, the Born charges and the vibrations at Γ, with the response to a field in r²SCAN", "program": "dft", "known_error": "In our tests on six simple semiconductors and halides, the electrons' coupling lay within 20% of the value that follows from measurements in five (listed by Devreese, arXiv:cond-mat/0004497) and was half of it in CuCl (whose measured phonon we took from memory), and holes, edges of d or f bands and compounds of Pb, Bi or Po weren't tested."}, "notes": ["Spin–orbit coupling is left out. Where an edge is made of the levels of Se, other than s levels, it can change that carrier's mass severalfold, and the other values change with the mass.", "Masses are in electron masses, at the polar phonons' energy from each band edge, and α is the Fröhlich coupling. The model leaves out short-range forces, which can trap a carrier whatever its α.", "The remaining notes are on the crystal's structure and ground state.", "r²SCAN+rVV10 puts Cu's and Ag's filled d levels too high, so such a compound's gap is typically 0.6 to 1.1 eV too narrow, and can close."], "caution": "Some of these results are doubtful; see the notes after them.", "structure": {"cell": {"a": 4.41, "c": 7.231}, "sites": [["Ag", "2d", "1/3", "2/3", 0.3822], ["Sr", "1a", 0, 0, 0], ["Se", "2d", "1/3", "2/3", 0.76]], "relaxed_in": "r²SCAN+rVV10", "starting_structure": "a calculated one, made by putting other elements into a structure from the Materials Project or the Crystallography Open Database and relaxing it with the learned potential PET-OMat"}, "values": {"electron_frohlich_coupling": 0.621, "electron_polaron_binding_meV": 13, "electron_polaron_mass_m_e": 0.15, "hole_frohlich_coupling": 1.26, "hole_polaron_binding_meV": 27, "hole_polaron_mass_m_e": 0.78, "mean_longitudinal_polar_phonon_meV": 21}, "ground_state": {"method": "r²SCAN+rVV10", "program": "dft", "energy_above_hull_meV_per_atom": 12, "magnetic_order": "none"}, "notes_on_the_results": {"notes": ["ε∞ is 7.06 and ε₀ is 13.2, and 1/ε∞ − 1/ε₀, as a mean over directions, is 0.0660. The longitudinal polar modes that screen most lie between 14 and 24 meV.", "Electrons, at Γ: the conductivity mass is 0.14, and α uses ⟨√m⟩² = 0.14. Summed over the polar modes, α is 0.62, and with a mean phonon of 21 meV the length √(ħ/2mω) is 36.5 Å. The polaron is bound by 13.2 meV, and its mass is 0.15.", "Holes, at Γ: the conductivity mass is 0.61, and α uses ⟨√m⟩² = 0.56, over 2 bands. Summed over the polar modes, α is 1.26, and with a mean phonon of 21 meV the length √(ħ/2mω) is 17.8 Å. The polaron is bound by 27.2 meV, and its mass is 0.78. With the band's anisotropy, the coupling is taken to add to the polaron's mass as α = 1.40 would in a round band. By direction and band, the masses run from about 0.13 to 1.6 or more, so one mass stands for them only roughly.", "With so narrow a calculated gap, ε∞ and a light band's mass can be far off, and the polarons' values with them."]}, "run_times": {"this_property": ["r²SCAN+rVV10 finite-difference Γ-point phonons with their ground state (5 atoms, 240 k-points): 18 s on 16 vCPUs (Intel Xeon).", "r²SCAN DFPT permittivity and Born charges with their ground state (5 atoms, 240 k-points, 648-point k-mesh for the density and further k-points of its own for the field's response): 31 s on 16 vCPUs (AMD EPYC).", "r²SCAN+rVV10 single point with band energies (5 atoms, 240 k-points, bands at 56 k-points): 8 s on 4 vCPUs (Intel Xeon).", "Together these used 14 vCPU-minutes."]}}